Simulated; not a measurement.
{"material": "amorphous Al₀.₈B₀.₂O₁.₅ on monolayer MoS₂", "family": "amorphous insulators on monolayer channels", "design": {"channel": "MoS2", "host": "Al", "guest": "B", "share": 0.2, "nitrogen": 0}, "what": "one periodic stack of amorphous Al₀.₈B₀.₂O₁.₅ and monolayer MoS₂, with two interfaces", "formula": "Al45Mo12B11H8O88S24", "method": "A stack is periodic, with one perfect trigonal prismatic sheet of 12 formula units between the two faces of a film of the insulator. The film was melted and quenched alone by the learned potential PET-MAD, with every mass set to 25 u, and four hydrogens on each face, which extra anions balance (two H₂O in an oxide). Restraints kept it within 21 Å, the anions apart, and each hydrogen on an anion near its face. That potential, with D3's dispersion, laid the sheet on the film and set the stack's height. Then r²SCAN+rVV10 relaxed its atoms for up to about eight steps at Γ, and r²SCAN at one other k-point lined up the sheet and the film's middle by the potentials at their atoms. The insulator's edges are medians over 6 cells of the glass alone, which PET-MAD quenched and r²SCAN relaxed. They are from PBE0 with 1/ε∞ of exact exchange, in one snapshot of PET-MAD's zero-point and 300 K vibrations. The sheet is cut from the 2H crystal, as r²SCAN+rVV10 relaxes that. Its edges are the free sheet's in HSE06, each moved as spin–orbit coupling moves r²SCAN's. The code is our DFT code, but for the crystal, the spin–orbit shifts and the glass's ε∞, which are VASP's.", "check_against_measurements": {"summary": "This method failed its check, against 20 barriers for holes by photoemission on MoS₂ and WS₂ of one or more layers. A change of insulator was 1.31 eV off (root mean square), where 0.5 was allowed and predicting no change gives 1.28. The values were 1.0 eV off, and the worst, one each of TiO₂ and ZnO, 2.5 eV. Three changes of channel on silica were 0.95 eV off, against 0.57. Six conduction edges by internal photoemission were from 0.4 eV too low to 1.4 eV too high. These figures are from before hydrogen was tethered to the anions in the melt. The channel's gap, which the barrier for electrons subtracts, is unchecked, as are the density, the permittivity and the bonds.", "properties": {}}, "caveats": ["The barriers rest on the dipoles of the film's faces, which the potential and the assumed amount of hydrogen set, and the standard errors leave that out. The potential feels no long-range field, and nothing keeps a film unpolarised. So a stack's barriers are for the film's middle, between faces whose own can differ by 2 eV. An insulator that is grown on a sheet may meet it quite differently, and its screening of the sheet's gap isn't included.", "A stack has a gap if r²SCAN gives it over 0.3 eV at its one k-point. The others are averaged in, and the mean is unsound if they are the majority.", "By our own rule, a cell is partly crystallised if its cations' strongest Bragg peak is over half a perfect crystal's. Glassy ones have 0.15 to 0.4 of it, and some lie between.", "The hybrid's gaps of these glasses can miss those of real films by about 2 eV either way. Silica's is 9.9 eV against a measured 8.9 (Afanas'ev and Stesmans, 2000).", "The quick quench leaves defects in some films, such as molecules of water, or silicon with under four anions."], "against_photoemission": "This very pair wasn't compared. In the check's Al₂O₃ on monolayer MoS₂, the insulator's conduction edge over the channel's valence edge is 0.31 eV above one group's measured value, and the barrier for holes is 0.61 eV below one group's measured value. In the check's Al₂O₃ on multilayer MoS₂, the barrier for holes is within 0.1 eV of the median of 2 series of measurements (whose values span 0.0 eV). This design may miss by another amount.", "this_stack": {"electron_barrier_ev": 2.806, "hole_barrier_ev": 2.785, "r2scan_gap_at_one_k_point_ev": 2.037}, "mean_of_all_stacks": {"electron_barrier_ev": 2.609, "hole_barrier_ev": 2.985, "percent_with_a_gap": 100.0}, "partly_crystallised": false, "strongest_bragg_peak_of_the_cations": 0.232, "closest_pair_across_without_hydrogen": {"atoms": "S–O", "angstrom": 3.01}, "hydrogens_on_no_anion": 0, "oxygens_with_two_or_more_hydrogens": 0, "quench_ps": 14.7, "structure_from_learned_potential": {"lattice_angstrom": [[11.0, 0.0, 0.0], [-5.5, 9.526, 0.0], [0.0, 0.0, 26.978]], "sites_fractional": [["Mo", 0.1836, 0.674, 0.0589], ["S", 0.8503, 0.3408, 0.0006], ["S", 0.8502, 0.3399, 0.1156], ["Mo", 0.348, 0.0057, 0.0581], ["S", 0.0169, 0.6738, 0.0011], ["S", 0.0158, 0.6739, 0.1162], ["Mo", 0.1833, 0.1736, 0.0579], ["S", 0.8507, 0.8407, 0.0005], ["S", 0.8501, 0.8412, 0.1154], ["Mo", 0.3513, 0.5084, 0.0585], ["S", 0.0167, 0.1743, 0.0004], ["S", 0.0165, 0.1736, 0.1156], ["Mo", 0.5173, 0.8401, 0.0581], ["S", 0.185, 0.5086, 0.0015], ["S", 0.1836, 0.5071, 0.1163], ["Mo", 0.5168, 0.3434, 0.0575], ["S", 0.1824, 0.0059, 0.0006], ["S", 0.183, 0.0076, 0.116], ["Mo", 0.6831, 0.6744, 0.0579], ["S", 0.3497, 0.3419, 0.0003], ["S", 0.3502, 0.3412, 0.1156], ["Mo", 0.85, 0.0068, 0.0578], ["S", 0.5165, 0.674, 0.0004], ["S", 0.5172, 0.6749, 0.116], ["Mo", 0.6841, 0.1734, 0.0577], ["S", 0.3493, 0.8395, 0.0008], ["S", 0.3517, 0.8415, 0.116], ["Mo", 0.8491, 0.507, 0.0584], ["S", 0.5159, 0.1739, 0.0005], ["S", 0.5162, 0.1762, 0.1138], ["Mo", 0.0165, 0.8408, 0.0584], ["S", 0.684, 0.5083, 0.0003], ["S", 0.6826, 0.5084, 0.1155], ["Mo", 0.0171, 0.3405, 0.0582], ["S", 0.6833, 0.0065, 0.0002], ["S", 0.684, 0.0071, 0.1154], ["O", 0.4948, 0.8419, 0.2598], ["O", 0.2003, 0.6302, 0.2727], ["Al", 0.896, 0.3625, 0.5171], ["O", 0.3079, 0.164, 0.7993], ["Al", 0.1535, 0.0557, 0.8364], ["O", 0.8177, 0.6175, 0.8285], ["O", 0.4336, 0.9022, 0.657], ["O", 0.1424, 0.8334, 0.3227], ["O", 0.7034, 0.2241, 0.4195], ["O", 0.9743, 0.5923, 0.2531], ["O", 0.8634, 0.8679, 0.7525], ["Al", 0.2754, 0.9879, 0.4669], ["O", 0.0585, 0.0885, 0.7906], ["O", 0.9591, 0.0607, 0.3282], ["O", 0.7145, 0.4526, 0.3803], ["Al", 0.4642, 0.674, 0.7869], ["Al", 0.5033, 0.8076, 0.6886], ["O", 0.4187, 0.3707, 0.5438], ["Al", 0.6434, 0.8783, 0.4563], ["O", 0.5971, 0.3577, 0.6743], ["Al", 0.0233, 0.5712, 0.7189], ["O", 0.0446, 0.4373, 0.7456], ["O", 0.5434, 0.5585, 0.6208], ["O", 0.891, 0.789, 0.3799], ["Al", 0.2201, 0.189, 0.746], ["O", 0.2224, 0.0916, 0.4929], ["O", 0.0722, 0.5906, 0.8403], ["Al", 0.0405, 0.3094, 0.7023], ["O", 0.7414, 0.3767, 0.2183], ["Al", 0.7723, 0.6192, 0.4105], ["Al", 0.5048, 0.3795, 0.3892], ["O", 0.398, 0.6372, 0.6618], ["O", 0.433, 0.0434, 0.3036], ["O", 0.7389, 0.366, 0.5036], ["O", 0.6624, 0.2502, 0.3094], ["Al", 0.6037, 0.2457, 0.4656], ["Al", 0.6002, 0.027, 0.7737], ["Al", 0.6811, 0.8957, 0.2705], ["O", 0.1717, 0.3219, 0.7436], ["Al", 0.935, 0.1949, 0.3034], ["O", 0.0811, 0.3909, 0.6463], ["O", 0.8517, 0.451, 0.693], ["O", 0.759, 0.053, 0.7929], ["O", 0.5063, 0.8388, 0.7535], ["O", 0.2178, 0.5508, 0.5028], ["B", 0.0772, 0.552, 0.3813], ["O", 0.7195, 0.782, 0.4733], ["B", 0.4289, 0.5687, 0.6248], ["B", 0.7655, 0.1458, 0.5901], ["Al", 0.8425, 0.9932, 0.6576], ["O", 0.1486, 0.8938, 0.638], ["O", 0.4484, 0.9674, 0.4031], ["Al", 0.5416, 0.0898, 0.6529], ["Al", 0.7581, 0.5112, 0.6533], ["O", 0.2989, 0.57, 0.7643], ["B", 0.5231, 0.1783, 0.323], ["O", 0.5237, 0.3907, 0.8453], ["Al", 0.9937, 0.6825, 0.821], ["O", 0.5712, 0.102, 0.215], ["Al", 0.3664, 0.7046, 0.2946], ["O", 0.6821, 0.8249, 0.3325], ["Al", 0.1315, 0.751, 0.2642], ["Al", 0.8395, 0.1826, 0.419], ["O", 0.5544, 0.9239, 0.4982], ["Al", 0.7818, 0.3422, 0.3622], ["O", 0.676, 0.5889, 0.5226], ["O", 0.4904, 0.3113, 0.4513], ["O", 0.2529, 0.3604, 0.4782], ["B", 0.4409, 0.8487, 0.3884], ["O", 0.1181, 0.3608, 0.3042], ["Al", 0.8484, 0.9272, 0.3653], ["O", 0.1645, 0.4915, 0.3935], ["O", 0.917, 0.1259, 0.7058], ["O", 0.2599, 0.8765, 0.2275], ["O", 0.1641, 0.6607, 0.6778], ["O", 0.4642, 0.079, 0.4894], ["O", 0.4046, 0.5877, 0.3241], ["Al", 0.6932, 0.3198, 0.7209], ["O", 0.8735, 0.2407, 0.3585], ["Al", 0.8915, 0.0416, 0.7666], ["O", 0.2294, 0.7027, 0.5904], ["O", 0.9887, 0.5527, 0.5293], ["O", 0.6579, 0.1667, 0.6048], ["Al", 0.5808, 0.477, 0.5726], ["O", 0.7283, 0.8037, 0.232], ["Al", 0.3151, 0.9461, 0.355], ["Al", 0.3415, 0.4923, 0.5273], ["B", 0.4479, 0.2561, 0.6763], ["O", 0.7738, 0.0371, 0.6097], ["O", 0.0168, 0.7038, 0.7534], ["Al", 0.4308, 0.9597, 0.2451], ["O", 0.1361, 0.4118, 0.8241], ["Al", 0.2515, 0.4253, 0.3473], ["O", 0.7478, 0.4969, 0.5885], ["Al", 0.4889, 0.2308, 0.8089], ["O", 0.4129, 0.1372, 0.6512], ["O", 0.3177, 0.5145, 0.5913], ["B", 0.0857, 0.4776, 0.8531], ["Al", 0.0263, 0.8728, 0.7577], ["B", 0.0882, 0.9557, 0.6627], ["O", 0.9162, 0.3151, 0.2575], ["O", 0.6278, 0.1364, 0.7141], ["Al", 0.2467, 0.8153, 0.6418], ["O", 0.5969, 0.6258, 0.7659], ["Al", 0.1486, 0.4242, 0.4554], ["O", 0.7573, 0.0765, 0.2716], ["O", 0.5097, 0.7835, 0.4083], ["O", 0.8615, 0.2292, 0.5556], ["O", 0.3662, 0.28, 0.7059], ["O", 0.3543, 0.7926, 0.3478], ["O", 0.0934, 0.6634, 0.4059], ["Al", 0.6547, 0.5254, 0.8043], ["Al", 0.7226, 0.7333, 0.7194], ["O", 0.9761, 0.4934, 0.3444], ["O", 0.0829, 0.8754, 0.8216], ["O", 0.4645, 0.2192, 0.3568], ["O", 0.4946, 0.673, 0.8494], ["O", 0.7902, 0.0027, 0.419], ["O", 0.8735, 0.6383, 0.4607], ["B", 0.1749, 0.4454, 0.7731], ["O", 0.1664, 0.1091, 0.8964], ["B", 0.6287, 0.67, 0.5006], ["O", 0.6346, 0.3664, 0.7735], ["Al", 0.8221, 0.5537, 0.518], ["O", 0.9782, 0.9623, 0.6452], ["Al", 0.5477, 0.6798, 0.3647], ["Al", 0.2089, 0.5598, 0.6343], ["O", 0.2959, 0.8483, 0.4986], ["Al", 0.0399, 0.4722, 0.2825], ["O", 0.1359, 0.0044, 0.7133], ["Al", 0.3398, 0.2663, 0.4903], ["O", 0.3395, 0.363, 0.3791], ["O", 0.0481, 0.4237, 0.9008], ["O", 0.4951, 0.6389, 0.5069], ["O", 0.7927, 0.659, 0.6833], ["O", 0.5961, 0.5795, 0.3983], ["O", 0.9635, 0.3158, 0.4617], ["Al", 0.7341, 0.2272, 0.249], ["O", 0.6799, 0.8441, 0.6828], ["Al", 0.0551, 0.7927, 0.3821], ["O", 0.2049, 0.9423, 0.4066], ["O", 0.5177, 0.0928, 0.8099], ["B", 0.4474, 0.9464, 0.4971], ["Al", 0.1769, 0.6706, 0.5288], ["H", 0.6571, 0.3782, 0.2108], ["H", 0.8816, 0.5369, 0.2367], ["H", 0.755, 0.8279, 0.198], ["H", 0.5545, 0.1399, 0.1845], ["H", 0.4582, 0.4018, 0.8656], ["H", 0.0105, 0.4727, 0.9183], ["H", 0.4312, 0.6762, 0.8731], ["H", 0.1448, 0.1821, 0.9029]]}, "structure_after_r2scan": {"lattice_angstrom": [[11.0, 0.0, 0.0], [-5.5, 9.526, 0.0], [0.0, 0.0, 26.978]], "sites_fractional": [["Mo", 0.2115, 0.694, 0.0568], ["S", 0.8773, 0.3608, 0.9991], ["S", 0.8786, 0.3604, 0.1144], ["Mo", 0.3768, 0.0264, 0.0561], ["S", 0.0447, 0.6935, 0.9987], ["S", 0.0444, 0.694, 0.1146], ["Mo", 0.2113, 0.1935, 0.0558], ["S", 0.8788, 0.8612, 0.9982], ["S", 0.8778, 0.8612, 0.1138], ["Mo", 0.3779, 0.5277, 0.0562], ["S", 0.0449, 0.1949, 0.9981], ["S", 0.0452, 0.194, 0.1139], ["Mo", 0.545, 0.861, 0.0561], ["S", 0.2117, 0.5282, 0.9986], ["S", 0.2115, 0.5272, 0.1145], ["Mo", 0.5447, 0.3624, 0.0557], ["S", 0.211, 0.026, 0.9983], ["S", 0.2113, 0.0276, 0.1143], ["Mo", 0.7113, 0.6944, 0.0559], ["S", 0.3775, 0.3611, 0.9978], ["S", 0.3776, 0.3607, 0.1137], ["Mo", 0.8784, 0.0279, 0.0559], ["S", 0.5445, 0.6942, 0.998], ["S", 0.5447, 0.6943, 0.114], ["Mo", 0.7118, 0.194, 0.0563], ["S", 0.3773, 0.8599, 0.9983], ["S", 0.3791, 0.8611, 0.1142], ["Mo", 0.8775, 0.5273, 0.0568], ["S", 0.5444, 0.194, 0.9982], ["S", 0.544, 0.1955, 0.1125], ["Mo", 0.045, 0.8608, 0.0565], ["S", 0.7122, 0.5283, 0.9981], ["S", 0.7106, 0.5283, 0.114], ["Mo", 0.0451, 0.3611, 0.0563], ["S", 0.7115, 0.0277, 0.9981], ["S", 0.7121, 0.0273, 0.1141], ["O", 0.4855, 0.8331, 0.2598], ["O", 0.1889, 0.6231, 0.2744], ["Al", 0.8893, 0.3593, 0.5173], ["O", 0.305, 0.1615, 0.8003], ["Al", 0.1507, 0.0546, 0.8374], ["O", 0.814, 0.6158, 0.83], ["O", 0.4299, 0.8996, 0.6576], ["O", 0.1332, 0.8272, 0.3236], ["O", 0.6958, 0.2188, 0.4201], ["O", 0.9635, 0.5854, 0.2534], ["O", 0.8588, 0.8644, 0.7528], ["Al", 0.2669, 0.9822, 0.4682], ["O", 0.0543, 0.0814, 0.7903], ["O", 0.9496, 0.0531, 0.328], ["O", 0.7025, 0.4436, 0.3802], ["Al", 0.4631, 0.6734, 0.7878], ["Al", 0.4999, 0.8053, 0.6892], ["O", 0.412, 0.3669, 0.5443], ["Al", 0.6341, 0.8718, 0.4558], ["O", 0.5941, 0.3533, 0.6752], ["Al", 0.0198, 0.5702, 0.7203], ["O", 0.0424, 0.4368, 0.747], ["O", 0.5359, 0.553, 0.6217], ["O", 0.8812, 0.7808, 0.3798], ["Al", 0.217, 0.1859, 0.7467], ["O", 0.2153, 0.0859, 0.4949], ["O", 0.0667, 0.5866, 0.8415], ["Al", 0.0361, 0.3071, 0.7039], ["O", 0.7315, 0.3673, 0.2167], ["Al", 0.7602, 0.6108, 0.4103], ["Al", 0.4939, 0.3698, 0.3891], ["O", 0.393, 0.6355, 0.6621], ["O", 0.4249, 0.0356, 0.303], ["O", 0.731, 0.3606, 0.5041], ["O", 0.6532, 0.244, 0.3091], ["Al", 0.5957, 0.2406, 0.466], ["Al", 0.597, 0.0248, 0.7747], ["Al", 0.6717, 0.8886, 0.2708], ["O", 0.1682, 0.319, 0.7448], ["Al", 0.9249, 0.1873, 0.3034], ["O", 0.0753, 0.3879, 0.6478], ["O", 0.8487, 0.4494, 0.6941], ["O", 0.7555, 0.05, 0.7944], ["O", 0.503, 0.8374, 0.7541], ["O", 0.2092, 0.5453, 0.5034], ["B", 0.0676, 0.5437, 0.3818], ["O", 0.7082, 0.7722, 0.4711], ["B", 0.4223, 0.565, 0.6253], ["B", 0.7628, 0.1451, 0.5914], ["Al", 0.8396, 0.9914, 0.6587], ["O", 0.1447, 0.8912, 0.6377], ["O", 0.4418, 0.9629, 0.4027], ["Al", 0.5377, 0.0874, 0.6539], ["Al", 0.7536, 0.507, 0.6537], ["O", 0.2984, 0.5676, 0.7653], ["B", 0.5142, 0.1698, 0.3229], ["O", 0.5206, 0.3874, 0.8467], ["Al", 0.9904, 0.6809, 0.8222], ["O", 0.5615, 0.093, 0.2143], ["Al", 0.3562, 0.6974, 0.2949], ["O", 0.6724, 0.8168, 0.3325], ["Al", 0.1204, 0.744, 0.2648], ["Al", 0.831, 0.1761, 0.4191], ["O", 0.5477, 0.9186, 0.4983], ["Al", 0.7716, 0.3346, 0.3623], ["O", 0.6679, 0.5841, 0.5229], ["O", 0.4805, 0.3039, 0.4516], ["O", 0.2462, 0.356, 0.4784], ["B", 0.4328, 0.8435, 0.388], ["O", 0.1075, 0.3532, 0.3044], ["Al", 0.8392, 0.9195, 0.3652], ["O", 0.1555, 0.4835, 0.3936], ["O", 0.9123, 0.1232, 0.7072], ["O", 0.2502, 0.8672, 0.2279], ["O", 0.1604, 0.6595, 0.6791], ["O", 0.457, 0.0733, 0.4894], ["O", 0.3941, 0.5805, 0.3244], ["Al", 0.6907, 0.3177, 0.7221], ["O", 0.8625, 0.2326, 0.3584], ["Al", 0.8866, 0.0373, 0.7675], ["O", 0.223, 0.6987, 0.5912], ["O", 0.9813, 0.549, 0.5294], ["O", 0.6537, 0.1643, 0.6056], ["Al", 0.574, 0.473, 0.5733], ["O", 0.7261, 0.8011, 0.2329], ["Al", 0.3064, 0.942, 0.3553], ["Al", 0.3335, 0.4869, 0.5281], ["B", 0.4441, 0.2528, 0.677], ["O", 0.7719, 0.0366, 0.6108], ["O", 0.0124, 0.7026, 0.7547], ["Al", 0.4215, 0.9511, 0.2446], ["O", 0.1344, 0.41, 0.8252], ["Al", 0.2417, 0.4172, 0.347], ["O", 0.7414, 0.493, 0.5888], ["Al", 0.4862, 0.2291, 0.8099], ["O", 0.4087, 0.1345, 0.6514], ["O", 0.3101, 0.5101, 0.5921], ["B", 0.0781, 0.4717, 0.8537], ["Al", 0.0236, 0.8731, 0.7594], ["B", 0.0852, 0.9535, 0.6632], ["O", 0.9054, 0.308, 0.2578], ["O", 0.6238, 0.1338, 0.7151], ["Al", 0.243, 0.8131, 0.6425], ["O", 0.5942, 0.6229, 0.7666], ["Al", 0.1408, 0.4188, 0.456], ["O", 0.7464, 0.0691, 0.2721], ["O", 0.5002, 0.7767, 0.4081], ["O", 0.8593, 0.2298, 0.5569], ["O", 0.363, 0.2772, 0.7069], ["O", 0.3454, 0.7873, 0.3476], ["O", 0.0844, 0.6552, 0.4066], ["Al", 0.6513, 0.523, 0.8055], ["Al", 0.7192, 0.7293, 0.7196], ["O", 0.9658, 0.4861, 0.345], ["O", 0.0804, 0.8735, 0.8235], ["O", 0.4541, 0.2076, 0.3575], ["O", 0.4989, 0.68, 0.8501], ["O", 0.7813, 0.996, 0.4185], ["O", 0.862, 0.6294, 0.4602], ["B", 0.1735, 0.444, 0.7743], ["O", 0.1596, 0.1136, 0.8965], ["B", 0.6194, 0.6634, 0.5002], ["O", 0.6318, 0.365, 0.7745], ["Al", 0.8139, 0.5491, 0.5185], ["O", 0.976, 0.9621, 0.6457], ["Al", 0.5376, 0.6723, 0.3647], ["Al", 0.2029, 0.5565, 0.6355], ["O", 0.289, 0.8428, 0.4997], ["Al", 0.0291, 0.4648, 0.2828], ["O", 0.1334, 0.0007, 0.7137], ["Al", 0.3312, 0.2605, 0.4915], ["O", 0.3286, 0.3517, 0.3776], ["O", 0.0314, 0.4094, 0.8997], ["O", 0.4867, 0.6341, 0.5076], ["O", 0.7884, 0.656, 0.6828], ["O", 0.5836, 0.5698, 0.398], ["O", 0.9553, 0.3104, 0.4618], ["Al", 0.7235, 0.2191, 0.2486], ["O", 0.6761, 0.8409, 0.6832], ["Al", 0.0458, 0.7846, 0.3832], ["O", 0.1961, 0.9341, 0.4079], ["O", 0.516, 0.0916, 0.8113], ["B", 0.4405, 0.941, 0.4977], ["Al", 0.1694, 0.6656, 0.5297], ["H", 0.649, 0.3711, 0.2079], ["H", 0.8724, 0.5309, 0.2361], ["H", 0.7628, 0.8293, 0.2001], ["H", 0.5478, 0.1337, 0.184], ["H", 0.4529, 0.3959, 0.8667], ["H", 0.9855, 0.4525, 0.9164], ["H", 0.4402, 0.6861, 0.875], ["H", 0.1334, 0.1843, 0.9012]]}, "definitions": "The barrier for holes is the channel's valence edge less the insulator's, and that for electrons is the insulator's conduction edge less the channel's. By our own rule, the glass's valence edge passes over one filled level for every 20 anions, which in oxides usually puts it 0.2 to 0.7 eV under the highest, and with nitrogen can put it further. Its conduction edge passes over up to as many empty levels that are spread over fewer than ten atoms.", "run_times": ["r²SCAN and HSE06 on the channel in our DFT code, 2 runs (3 to 12 atoms): 8 to 30 s each on 16 vCPUs (AMD EPYC, Intel Xeon).", "melt, quench and vibrations of the glass with PET-MAD, 6 runs (125 atoms): 2,218 to 2,417 s each on 4 vCPUs (AMD EPYC).", "r²SCAN relaxation of the glass in our DFT code, 6 runs (125 atoms): 104 to 280 s each on 16 vCPUs (AMD EPYC).", "levels of the glass in our DFT code, once with HSE06 and twice with dielectric-dependent PBE0, 6 runs (125 atoms): 142 to 406 s each on 16 vCPUs (AMD EPYC, Intel Xeon).", "melt and quench of the film with PET-MAD, 16 runs (152 atoms): 932 to 2,640 s each on 4 vCPUs (AMD EPYC, Intel Xeon).", "relaxation of the sheet on the film with PET-MAD and D3, 16 runs (188 atoms): 267 to 714 s each on 4 vCPUs (AMD EPYC, Intel Xeon).", "r²SCAN+rVV10 relaxation of the stack in our DFT code, 16 runs (188 atoms): 43 to 129 s each on 16 vCPUs (AMD EPYC, Intel Xeon)."]}